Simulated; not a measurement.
{"formula": "BaPd2SnAs", "space_group": "I4/mmm", "property": "plasma frequency and Fermi velocity", "method": {"name": "r²SCAN", "program": "The DFT code and BoltzTraP2 26.3.1", "known_error": "In our tests on 28 metals, its plasma frequencies missed the measured ones by 13% in the median and were mostly too high, most of all in the magnets Fe and FeSn, at 1.7 and 2.6 times the measured."}, "notes": ["BoltzTraP2 interpolated the bands from 244 irreducible k-points. The sums over the Fermi surface are at 300 K, without spin–orbit coupling. The plasma frequency is Drude's, unscreened. All electrons are taken to have one mean free path λ, which isn't calculated. Correlations that make electrons heavier are left out."], "values": {"plasma_frequency_eV": 4.3, "rms_fermi_velocity_1e5_m_per_s": 6.64, "resistivity_times_mean_free_path_1e-16_ohm_m2": 18.4, "lowest_plasma_frequency_eV": 2.92, "highest_plasma_frequency_eV": 4.85, "resistivity_times_mean_free_path_along_best_axis_1e-16_ohm_m2": 14.7, "resistivity_times_mean_free_path_along_worst_axis_1e-16_ohm_m2": 36.9}, "structure": {"cell": {"a": 4.505, "c": 22.249}, "sites": [["Ba", "4e", 0, 0, 0.1144], ["Pd", "4c", 0, 0.5, 0], ["Pd", "4e", 0, 0, 0.319], ["Sn", "4d", 0, 0.5, 0.25], ["As", "4e", 0, 0, 0.4371]], "relaxed_in": "r²SCAN", "starting_structure": "a calculated one, made by putting other elements into a structure from the Materials Project or the Crystallography Open Database and relaxing it with the learned potential PET-OMat"}, "ground_state": {"method": "r²SCAN", "program": "dft", "energy_above_hull_meV_per_atom": 25, "magnetic_order": "none"}, "notes_on_the_results": {"notes": ["The plasma frequency is 4.85 eV in the ab plane and 2.92 along c, with a root mean square of 4.30. On their own k-mesh, these sums have 0.36 states per eV and atom at the Fermi level.", "The resistivity times λ is 14.7 × 10⁻¹⁶ Ω m² in the ab plane and 36.9 along c, with a harmonic mean of 18.4."]}, "run_times": {"this_property": ["r²SCAN single point with band energies (10 atoms, 243 k-points, bands at 48 k-points): 40 s on 4 vCPUs (Intel Xeon).", "r²SCAN single point with band energies, 4 runs (10 atoms, 243 k-points): from 7 s (bands at 108 k-points) to 35 s (bands at 320 k-points) on 16 vCPUs, summing to 84 s.", "BoltzTraP2, band interpolation and Boltzmann transport, 3 runs (10 atoms, 5 bands): from 4 s (48 irreducible k-points) to 5 s (244 irreducible k-points) on 4 vCPUs (AMD EPYC), summing to 14 s.", "Together these used 26 vCPU-minutes."]}}